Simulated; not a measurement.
{"formula": "Y6P2Se3S", "space_group": "C2/m", "property": "surface energy and work function", "of": {"face": "(0 0 1)", "terminations": ["Y, with Se at 0.53 Å, Y at 1.11 Å and P at 1.83 Å beneath it as cut", "S, with Y at 0.78 Å beneath it as cut"]}, "method": {"name": "r²SCAN on a slab", "program": "dft", "known_error": "In our r²SCAN tests, work functions were 0.2 eV too low on average and up to 0.7 (37 faces of 16 crystals), and five elements' mean surface energies within 21% of measurement; compounds' are untested."}, "notes": ["The surface stress is rough: in our test on one face of a metal, it went from 0.8 to 1.9 N/m with the mesh and the thickness.", "The slab's two sides differ, so its energy and stress are their means, and any pair of numbers is in the order of the terminations.", "The slab is bare and stoichiometric. A learned potential (PET-OMat) chose its cut and starting positions, from which r²SCAN relaxed it, with its middle held. A reconstruction may have been missed, and no other thickness was tried."], "values": {"mean_surface_energy_J_per_m2": 1.09, "work_function_eV": [3.21, 3.49], "mean_tensile_surface_stress_averaged_over_directions_N_per_m": 0.7, "outer_atoms_move_out_from_slab_middle_A": [{"Y": -0.12}, {"S": -0.06}]}, "structure": {"cell": {"a": 17.652, "b": 4.007, "c": 8.115, "beta": 104.4}, "sites": [["Y", "4i", 0.1639, 0, 0.599], ["Y", "4i", 0.1724, 0, 0.0704], ["Y", "4i", 0.4935, 0, 0.2597], ["P", "4i", 0.3339, 0, 0.168], ["Se", "2a", 0, 0, 0], ["Se", "4i", 0.3348, 0, 0.6661], ["S", "2c", 0, 0, 0.5]], "relaxed_in": "r²SCAN", "starting_structure": "a calculated one from the Alexandria database", "slab": {"atoms": 24, "thickness_A": 15.7, "surface_cell": {"a": 4.01, "b": 9.05, "gamma": 77.2}}}, "ground_state": {"method": "r²SCAN", "program": "dft", "energy_above_hull_meV_per_atom": 3, "magnetic_order": "none"}, "notes_on_the_results": {"notes": ["The cut breaks 11.3 Y–Se (2.94 Å) and 8.5 Y–S (2.78 to 2.80 Å) bonds per nm², for the two new faces together.", "Another cut of this face gives 1.08 J/m²."]}, "run_times": {"this_property": ["The learned potential PET-OMat, first guess at the structure, which DFT may not use (12 atoms): 9 s on 4 vCPUs (AMD EPYC).", "The learned potential PET-OMat, screening and relaxations of candidate slabs, 3 runs (at most 112 atoms): from 25 s (1 face) to 2.7 min (16 faces) on 16 vCPUs (Intel Xeon), summing to 3.8 min.", "r²SCAN relaxation in a fixed cell, 4 runs (cell with vacuum): from 36 s (24 atoms, 45 k-points, 5 steps) to 70 s (48 atoms, 27 k-points, 5 steps) on 16 vCPUs, summing to 4.0 min.", "r²SCAN single point, 8 runs: from 43 s (24 atoms, 98 k-points, cell with vacuum) to 91 s (48 atoms, 56 k-points, cell with vacuum) on 16 vCPUs, summing to 8.5 min.", "Together these used 4.3 vCPU-hours.", "These runs were for 4 cuts of its faces together."]}}